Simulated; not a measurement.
{"defect": "a dangling bond on Si, backed by two Si and one O", "passivant": "H", "place": "0.5 Å into the Si from interface 1, the upper (001) face of Si under SiO₂", "stack": "La-doped HfO₂/SiO₂ on Si(001)", "series": ["one dangling bond's passivants (at H106, a dangling bond on Si, backed by two Si and one O) in a stack of La-doped HfO₂/SiO₂ on Si(001), by the passivant", "H on the dangling bonds in a stack of La-doped HfO₂/SiO₂ on Si(001)"], "model": "The clean cell has 287 atoms and is 10.9 × 10.9 Å in the plane. It repeats 16 Å of Si, 6 Å of amorphous SiO₂, 11 Å of amorphous HfO₂ and 6 Å of amorphous SiO₂, with no vacuum. The cell is a periodic stack of 16 Å of Si(001), at its own r²SCAN lattice in the plane, and 11 Å of amorphous HfO₂, of about 9.0 g/cm³, with 6 Å of amorphous SiO₂ between them on each side. Two La atoms (1.7×10¹⁴ cm⁻²) lie at each interface of the SiO₂ with the HfO₂, as a dipole layer. The channel's two faces have 24 Si–O and 4 Si–H bonds, and 2 Si–Si between their own atoms. The film has just enough oxygen to close every shell. The learned potentials NEP89 and PET-MAD melted the film and cooled it over about 160 ps, with restraints that kept the faces' chosen bonds, the layers and a small dipole, and kept it from crystallising. It was chosen from several such quenches for a clean gap and a weak field in the channel, in r²SCAN. r²SCAN made and undid 24 defects in it, to let it settle, and relaxed its atoms and its period. A real interface has many local structures, and this is only one model.", "method": "Plane-wave PAW DFT in our DFT code, with waves that fade out about a cutoff of 510 eV and end at 561, the one k-point (¼, ¼, ¼) and 0.01 eV of Gaussian smearing. The meta-GGA r²SCAN and the screened hybrid HSE06 each relaxed all the atoms, at a fixed lattice. The learned potential PET-MAD, which knows no charge, relaxed 10 starts of the bare defect and 13 with the passivant, and proposed their forms. Rough neutral single points, and then the relaxed states' orbitals, suggested which charges could be stable with the Fermi level between about -1.6 and 2.7 eV on HSE06's scale below. No charge past ±4 was tried, nor past ±2 in a cell that differs from the clean one only by an O atom or an added H. r²SCAN relaxed the likeliest forms, and any that were built by rule, with the charge +1, 0 or −1 when bare and 0 with the passivant. In each charge that the passivated one held, it also relaxed any new form among the lowest two that another learned potential found from those forms and 32 or more distortions. HSE06 relaxed the lowest of them, and further starts. Each charge's lowest state was then solved again with a free spin and a search for lower electronic states. A charge counts only if it stays at the defect, and its periodic images are removed by this study's own solution of Komsa and Pasquarello's model for layered dielectrics. The single points are only of the charges that HSE06 holds. So small a cell can't show a shallow level. A layer's band edges are calculated apart, in the same functional on a k-mesh, and lined up by the potential at its inner atoms. They are the bulk material's, and lack a thin layer's confinement, though a monolayer's are those of the lone sheet. A crystal's have r²SCAN's shift from spin–orbit coupling, which nothing else has, and a glass's lie in the tails of its bands. No energy has vibrations or temperature.", "known_errors": "Against 10 measured activation energies of H₂'s reaction with dangling bonds and of the H's loss, with zero-point terms, HSE06 was 0.35 eV off on average (16% of their size). That missed our marks, but beat predicting no change between like cases. The others' mean misses were: HISS 0.36 eV (17%), r²SCAN 0.39 eV (18%). At the Si and Ge of a channel, its barriers counted from H₂ in the gas were on average 0.33 eV too low (21%), and its energies to free an H atom 0.48 eV too high (18%). Some of the measured barriers count from H₂ dissolved in the oxide, which could move that first error by 0.1 eV (6%) either way. Those are all in Si, SiGe, SiC or SiO₂, and no other material's, passivant's or step's energy was checked. r²SCAN's anharmonic X–H stretches were on average 2.6% from 12 measured ones, some of them on free surfaces. That failed our check, as it did no better between like cases than predicting no change. Against 10 measured levels of dangling bonds at Si and SiC under SiO₂, HSE06 was 0.58 eV off on average (28% of the gap). That failed our check, as it did no better between like cases than predicting no change. On Si its +1/0 levels were on average 0.31 eV too low (28%), and its 0/−1 levels 0.13 eV too high (12%). On SiC those of a C adatom over a second-layer C, which may not be the measured centre, were 2.01 eV too high (62%). Against 46 measured levels of main-group defects in bulk crystals, placed in the middle of such stacks' channels, HSE06 gave a value for 43, and was 0.13 eV off on average (7% of the gap). That missed our marks, but beat predicting no change between like cases. Against 24 measured levels of transition metals placed likewise, HSE06 was 0.18 eV off on average (13% of the gap). That passed our check. Against 9 measured levels in insulators, which are less surely assigned, HSE06 gave a value for 7, and was 0.54 eV off on average (8% of the insulator's calculated gap), mostly too low. That missed our marks, but beat predicting no change between like cases. Against 36 measured valence offsets at insulators, HSE06 was 0.73 eV off on average (36% of their size), mostly too low. That missed our marks, but beat predicting no change between like cases. HSE06's isotropic hyperfine couplings were a median of 22% from 9 measured ones. That missed our marks, but beat predicting no change between like cases. A 4×4 k-mesh moved r²SCAN's formation energies of seven defects by up to 0.03 eV (about 1%) in a stack on Si that is 12 Å wide, and a Si vacancy's by 0.18 eV (about 5%) in one of 11 Å. The search for forms had one round unless the method says two, and it can miss a lower one, above all in a glass. After one round, a harder search put some charge over 0.1 eV lower in r²SCAN in 18 of 70 random defects, by 0.55 eV on average (19% of those formation energies) and up to 1.3. After two, a third round did so in 8 of 50 others, by 0.47 eV on average (23% of those formation energies) and up to 1.0. A state with fewer than two unpaired electrons had our DFT code's light search for lower electronic states, and its standard one lowered none of 180 such states. In 139 defects, VASP's r²SCAN levels on the same structures differed by 0.02 eV on average (0.8% of the first layer's HSE06 gap). In 73 cases drawn at random, a wider search from another seed found a passivated form over 0.1 eV lower in r²SCAN for 21, by up to 3.44 eV (74% of its binding energy). In 69 cases, VASP's r²SCAN binding energy on the same structures differed by 0.03 eV on average (0.5%).", "notes": ["The passivated site is the clean stack's own, which was built round this H.", "In each charge the search preferred forms in which the passivant stays as a cap on that atom. One with other bonds can be lower.", "The lone interstitial: In HSE06's charge +1 it brings the new bonds Si33–H288 and Si41–H288. In HSE06's charge −1 it brings the new bond Si57–H288.", "With the passivant: No other charge was run, as no form had an orbital at the defect that could take one in that range. This cell can't show a shallow level.", "With the passivant: The defect may have further levels in its own layer's wider gap, since a charge whose orbital lies in the bands of Si can't be kept on it here."], "conventions": "Edges, levels and orbitals count from each functional's own valence edge of Si, where that layer comes nearest to the bare defect, though a lone interstitial inside that layer counts from the edge at its own place. A built-in field makes that edge vary with depth, which moves any energy that changes the charge. A binding energy is what it takes to remove the passivant, and a reaction energy is negative where passivation gives energy off. An energy at an edge or at mid-gap has the Fermi level there in Si, and each defect in its lowest held charge. Atoms keep their numbers in the clean stack, added ones follow those, and z runs across the layers. Each near atom is at its periodic image nearest the defect, so a bond may cross the cell's edge. An IAO charge is an atom's charge in our DFT code's intrinsic atomic orbitals.", "band_edges_eV": {"HSE06": {"Si": {"valence": 0.0, "conduction": 1.13}, "amorphous SiO₂": {"valence": -3.92, "conduction": 3.55}, "amorphous HfO₂": {"valence": -2.34, "conduction": 3.21}}, "HISS": {"Si": {"valence": 0.0, "conduction": 1.41}, "amorphous SiO₂": {"valence": -4.43, "conduction": 4.11}, "amorphous HfO₂": {"valence": -2.71, "conduction": 3.65}}, "TASK": {"Si": {"valence": 0.0, "conduction": 1.0}, "amorphous SiO₂": {"valence": -3.71, "conduction": 4.79}, "amorphous HfO₂": {"valence": -2.09, "conduction": 3.23}}, "r²SCAN": {"Si": {"valence": 0.0, "conduction": 0.76}, "amorphous SiO₂": {"valence": -3.33, "conduction": 3.03}, "amorphous HfO₂": {"valence": -1.84, "conduction": 2.6}}, "G₀W₀ from HSE06, in the bulk crystal, on HSE06's scale, with no like correction to the defect's levels": {"known_error": "G₀W₀'s edges aren't shown to be better than the hybrids'. It has no vertex terms or vibrations, its gap of Si is 1.41 eV, or 26% over the 1.12 measured at room temperature, and a start from r²SCAN made seven crystals' gaps 6 to 15% narrower.", "Si": {"valence": -0.55, "conduction": 0.86}}}, "binding_energy_eV": {"against a free H atom": {"with both in charge 0": {"HSE06": 3.64, "HISS": 3.71, "r²SCAN": 3.66}, "at the valence edge": {"HSE06": 3.42, "HISS": 3.38, "r²SCAN": 3.66}, "at mid-gap": {"HSE06": 3.64, "HISS": 3.71, "r²SCAN": 3.66}, "at the conduction edge": {"HSE06": 3.63, "HISS": 3.71, "r²SCAN": 3.66}}, "against interstitial H, as found at one place 6.5 Å into the Si": {"at the valence edge, where HSE06 gives that the charge +1": {"HSE06": 1.99, "r²SCAN": 2.34}, "at mid-gap, where HSE06 gives that the charge +1": {"HSE06": 2.77, "r²SCAN": 2.72}, "at the conduction edge, where HSE06 gives that the charge −1": {"HSE06": 2.59, "r²SCAN": 2.68}}}, "reaction_energy_at_mid-gap_eV": {"exchanging atoms with H₂ molecules": {"HSE06": -1.37, "HISS": -1.44, "r²SCAN": -1.32}}, "effect on the gap of Si": {"bare, it has a deep level in the gap; with the passivant, it is neutral across the gap": ["HSE06", "HISS"], "bare, it is neutral across the gap; with the passivant, it is neutral across the gap": ["r²SCAN"]}, "lowest_held_charges_as_the_Fermi_level_rises_through_that_gap": {"bare": {"HSE06": ["+1", "0", "−1"], "HISS": ["+1", "0"], "TASK": ["0", "−1"], "r²SCAN": ["0"]}, "passivated": {"HSE06": ["0"], "HISS": ["0"], "r²SCAN": ["0"]}}, "charge_transition_levels_eV": {"bare": {"+1/0": {"HSE06": 0.22, "HISS": 0.33, "TASK": -0.17, "r²SCAN": -0.06}, "0/−1": {"HSE06": 1.12, "HISS": 1.46, "TASK": 0.93, "r²SCAN": 0.86}}, "passivated": "No deep level was found."}, "agreement_of_the_functionals": {"spread_of_the_binding_energy_at_mid-gap": "0.07 eV, or 2% of HSE06's binding energy", "all_give_the_reaction_with_the_elements_one_sign": true, "all_give_one_effect_on_the_gap": false}, "bare_at_mid-gap_in_HSE06": [{"charge": "0", "net_spin_moment_mu_B": 1, "atoms": [{"atom": "Si95", "bonds_angstrom": {"O98": 1.656, "Si84": 2.337, "Si85": 2.339}, "bond_angles_degrees": [106.9, 108.6, 109.6], "iao_charge": 0.53, "iao_charge_in_the_clean_stack": 0.68}], "largest_move_of_a_host_atom_angstrom": {"within 5 Å": 0.02, "beyond": 0.01}, "hirshfeld_spins": {"Si95": 0.59}, "hyperfine_couplings_MHz": [{"atom": "Si95", "isotope": "Si-29", "isotropic": -461.4, "principal_values": [-593.3, -397.2, -393.6]}, {"atom": "O98", "isotope": "O-17", "isotropic": -32.5, "principal_values": [-47.5, -25.5, -24.6]}, {"atom": "Si85", "isotope": "Si-29", "isotropic": -31.5, "principal_values": [-44.6, -25.7, -24.1]}, {"atom": "Si84", "isotope": "Si-29", "isotropic": -30.3, "principal_values": [-44.5, -23.9, -22.5]}], "localised_orbitals": [{"eV": -0.19, "spin": "up", "filling": 1.0, "share_on_the_near_atoms": 0.75, "largest_shares": {"Si95": 0.4, "Si84": 0.08, "Si85": 0.07}}], "included_correction_for_periodic_images_eV": 0.0}], "passivated_in_HSE06": [{"charge": "0", "net_spin_moment_mu_B": 0, "atoms": [{"atom": "Si95", "bonds_angstrom": {"H106": 1.485, "O98": 1.654, "Si84": 2.339, "Si85": 2.343}, "bond_angles_degrees": [107.0, 108.0, 108.6, 108.8, 112.1, 112.2], "iao_charge": 0.68, "iao_charge_in_the_clean_stack": 0.68}, {"atom": "H106", "bonds_angstrom": {"Si95": 1.485}, "iao_charge": -0.1, "iao_charge_in_the_clean_stack": -0.1}], "distances_across_the_defect_angstrom": {"Si95–H106": 1.48}, "largest_move_of_a_host_atom_angstrom": {"within 5 Å": 0.0, "beyond": 0.0}, "included_correction_for_periodic_images_eV": 0.0, "near_atoms_angstrom": {"H106": [-0.3, -0.28, 0.62], "Si95": [0.3, 0.28, -0.62], "O98": [1.46, 1.37, -0.16], "Si84": [-1.28, 1.38, -1.95], "Si85": [1.37, -1.36, -1.91], "O201": [1.92, -0.19, 2.56], "O260": [-0.12, 1.2, 3.29], "Si96": [2.61, 2.41, -0.71], "O105": [2.88, -2.08, 0.87], "Si94": [2.44, -2.88, -0.49], "O103": [-2.15, 3.09, 0.68], "Si215": [1.49, 1.13, 3.4], "Si92": [-2.85, 2.55, -0.7], "Si138": [2.81, -1.54, 2.39], "Si76": [-2.65, -0.09, -3.18], "Si77": [-0.07, -2.72, -3.17], "O97": [-3.97, 1.46, -0.26], "Si79": [0.06, 2.78, -3.27], "Si80": [2.78, -0.08, -3.31]}}], "hydrogen's_vibrations_in_r²SCAN": {"charge": "0", "stretches_with_only_that_bond's_atoms_moving_per_cm": [{"bond": "Si95–H106", "length_angstrom": 1.485, "with_H": {"harmonic": 2196, "anharmonic_fundamental": 2125}, "with_D": {"harmonic": 1580, "anharmonic_fundamental": 1543}}], "harmonic_modes_of_its_H_with_all_other_atoms_held_per_cm": [641, 756, 2159], "their_zero_point_energy_eV": {"H": 0.22, "D": 0.156}}, "run_times": ["r²SCAN relaxation in our DFT code, 38 runs (286 to 288 atoms): 107 to 1,382 s each on 16 vCPUs (AMD EPYC, AMD EPYC 9755, AMD EPYC 9R45, Intel Xeon, Intel Xeon 6975P-C).", "search of the defect's forms with the learned potential PET-MAD, 4 runs (286 to 288 atoms): 193 to 572 s each on 16 vCPUs (AMD EPYC).", "r²SCAN single point with a search for lower states in our DFT code, 8 runs (286 to 288 atoms): 179 to 611 s each on 32 vCPUs (AMD EPYC, Intel Xeon).", "r²SCAN rough single points on the proposed forms in our DFT code, 8 runs (286 to 288 atoms): 88 to 404 s each on 16 vCPUs (AMD EPYC, AMD EPYC 9755, Intel Xeon).", "HSE06 relaxation in our DFT code, 5 runs (287 to 288 atoms): 418 to 1,415 s each on 32 vCPUs (AMD EPYC, AMD EPYC 9755, Intel Xeon).", "HSE06 single point with a search for lower states in our DFT code, 5 runs (286 to 287 atoms): 67 to 79 s each on one H200.", "HSE06 relaxation in our DFT code, 3 runs (286 atoms): 24 to 49 s each on one H200.", "HISS single point with a search for lower states in our DFT code, 5 runs (286 to 287 atoms): 94 to 117 s each on one H200.", "TASK single point with a search for lower states in our DFT code, 4 runs (286 to 287 atoms): 197 to 895 s each on 32 vCPUs (AMD EPYC, Intel Xeon).", "relaxations with a learned potential, and not DFT, 7 runs (287 to 288 atoms): 6 to 12 s each on one shared H100.", "HSE06 relaxation in our DFT code (287 atoms): 23 s on one H100.", "r²SCAN displacements of hydrogen in our DFT code (287 atoms): 561 s on 16 vCPUs (AMD EPYC).", "HSE06 single point with a search for lower states in our DFT code, 3 runs (288 atoms): 1,179 to 5,329 s each on 60 vCPUs (AMD EPYC, Intel Xeon)."]}